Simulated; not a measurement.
{"formula": "Ba3CrN3", "space_group": "P6_3/m", "property": "phonon-limited electrical resistivity", "method": {"name": "An attempt at harmonic phonons and their coupling to the electrons by linear response in r²SCAN, without spin–orbit coupling, and then at the Boltzmann equation, whose result our own script scales to the converged plasma energy", "program": "dft"}, "notes": ["The DFT code relaxed the crystal again in r²SCAN, where its volume is the same. Linear response gave its harmonic phonons and their coupling to the electrons, on a mesh that stands for a supercell 16 Å wide. The electrons' smearing of 0.4 eV, with which the phonons were calculated, can hide a weak charge-density wave. For the sums over the Fermi surface, the phonons and their coupling were interpolated onto a much denser mesh."], "caution": "Some of these results are doubtful; see the notes after them.", "structure": {"cell": {"a": 8.345, "c": 5.44}, "sites": [["Ba", "6h", 0.3616, 0.0794, 0.25], ["Cr", "2c", "1/3", "2/3", 0.25], ["N", "6h", 0.1354, 0.6801, 0.25]], "relaxed_in": "r²SCAN", "starting_structure": "a calculated one from the Materials Project"}, "values": {"resistivity_300K_microohm_cm": null}, "ground_state": {"method": "r²SCAN", "program": "dft", "energy_above_hull_meV_per_atom": 0, "magnetic_order": "none"}, "notes_on_the_results": {"notes": ["No value is given. It is a semimetal or a poor metal, with a plasma energy of 1.2 eV in r²SCAN, whose few carriers depend too much on the functional and the mesh.", "The run's numbers follow all the same. They may be far off.", "By the Boltzmann equation, phonons give a perfect crystal 67.0 μΩ cm at 300 K, as the inverse of its mean conductivity. It is 878 in the plane of a and b, and 23.5 along c.", "Carriers, in r²SCAN: a plasma energy of 1.19 eV, 0.12 states per eV per atom at the Fermi level, and a root mean square speed of 0.32 × 10⁶ m/s. The plasma energy is a root mean square over directions. It is 0.349 in the plane of a and b, and 1.99 along c.", "Scattering: λ = 0.09, and λ_tr = 0.08 with each collision counted by how much it turns the current. Half of λ_tr comes from phonons under 16.1 meV. The lifetime, by Drude's formula, is 51.9 fs.", "In μΩ cm, the resistivity is 1207 λ_tr over the square of the plasma energy in eV, times 0.92 for how fully 300 K excites the phonons, and times 1.03 for the rest: the current favours the states that scatter least, and the bands change within kT of the Fermi level. With only the temperature and the phonons' excitation changed, as in Ziman's formula, it rises by 0.376% per K at 300 K, and falls to 10.7 μΩ cm at 77 K, where that formula errs high. Half of the resistivity at 77 K comes from phonons under 11.4 meV.", "The mean free path, weighted by the current, is 17.8 nm. A square wire 8 nm wide along c, the best of three directions at right angles, would have 35.5 μΩ cm, if its walls scatter every electron diffusely. Wires in other directions may differ: in our two tests on cubic metals, they gave up to 7% more in NiAl, and about twice as much in ReO₃.", "By Drude's formula, the resistivity is scaled from the plasma energy on the Fermi surface's mesh to the converged one. The mean free path isn't scaled, and its change with the mesh isn't given. With an eighth of the points on the mesh for the Fermi surface, the resistivity comes out within 1%, and changes by up to 2% along single directions, and the wire's differs by under 1%. The full mesh's density of states is within 3% of the converged one. The phonons' own mesh wasn't refined. At q = (0, 0, 0.5) and q = (0.5, 0, 0.5) in the reciprocal axes of the cell that is given, where a distortion would double the primitive cell, the phonons are merely interpolated, so an instability there could be missed.", "The remaining notes are on the crystal's structure and ground state.", "The ground state's bands, in r²SCAN, touch or overlap only slightly, and that functional can close a real gap."], "on_the_method": {"known_error": "In our tests it gave 0.35 to 1.6 times the measured resistivities of 37 compounds, and typically 0.85 times. Those runs had passed the checks that this one failed."}}, "run_times": {"this_property": ["r²SCAN single point, 2 runs (14 atoms): 10 s (45 k-points) and 30 s (288 k-points) on 4 vCPUs (AMD EPYC).", "r²SCAN single point (14 atoms, 324 k-points): 8 s on 16 vCPUs (AMD EPYC).", "r²SCAN relaxation, 2 runs (14 atoms, 2 steps): 7 s (175 k-points) and 10 s (96 k-points) on 16 vCPUs (AMD EPYC).", "r²SCAN DFPT electron–phonon coupling with its ground state, Boltzmann resistivity and Eliashberg equations (14 atoms, 96 k-points, 12-point q-mesh, 2,592-point fine k- and q-mesh): 62 min on 60 vCPUs (Intel Xeon).", "Together these used 62 vCPU-hours."]}}